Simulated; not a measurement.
{"formula": "CdNi(TeO3)2", "space_group": "P1", "property": "electric field gradients and quadrupole couplings", "method": {"name": "r²SCAN+U (U = 2.4 eV on Ni)", "program": "our DFT code", "known_error": "In our tests on 74 crystals, none a known magnet or with a U, 83 quadrupole couplings lay typically 10% from the measured ones, but small ones can be far off, and in four salts with nearly degenerate d orbitals Fe's Mössbauer splittings were mostly 1.6 to 3 times too large."}, "notes": ["The gradients are for atoms at rest. Vzz is the tensor's principal value of largest size. A coupling is the size of eQVzz/h, for the isotope's tabulated quadrupole moment Q (Stone, IAEA, INDC(NDS)-0833, 2021). A site's number counts its element's sites in the structure's order.", "Spin–orbit coupling is left out, which can move the gradients at and beside Te. In our tests it moved some heavy elements' by next to nothing, and Bi's in Bi₂Se₃ by over half.", "The gradient at Ni is less sure than the known error says. In our repeats of gradients over 0.3 × 10²¹ V/m² that passed our other checks, our DFT code's and VASP's sizes differed by over a quarter at 17 of 48 sites of Ni and 12 of 44 of Ir, against 4% of all others.", "The gradients are those of the magnetic state, whose order, uneven filling of the orbitals or slight distortion can give a site a gradient or an asymmetry that the structure's symmetry forbids. Where it makes a site's atoms differ, the largest is given. An NQR line leaves out the hyperfine field of that order, which would split it.", "The remaining notes are on the crystal's structure and ground state.", "In our tests on oxides of divalent Mn or Ni, the gap in r²SCAN with a U was mostly too narrow, by up to 1.8 eV.", "r²SCAN+U can choose the wrong magnetic order, or give one to a crystal that really has none."], "caution": "Some of these results are doubtful; see the notes after them.", "values": {"sites": {"Cd": {"Vzz_1e21_V_per_m2": 10.3, "asymmetry": 0.47}, "Ni": {"Vzz_1e21_V_per_m2": -2.65, "asymmetry": 0.85, "isotope": "61Ni", "quadrupole_coupling_size_MHz": 10.4, "highest_NQR_line_MHz": 5.79}, "Te1": {"Vzz_1e21_V_per_m2": -48.3, "asymmetry": 0.15}, "Te2": {"Vzz_1e21_V_per_m2": -44.7, "asymmetry": 0.23}, "O1": {"Vzz_1e21_V_per_m2": 10.7, "asymmetry": 0.95, "Vzz_axis": "towards a neighbouring Te", "isotope": "17O", "quadrupole_coupling_size_MHz": 6.6, "highest_NQR_line_MHz": 1.76}, "O2": {"Vzz_1e21_V_per_m2": 10.7, "asymmetry": 0.87, "Vzz_axis": "towards a neighbouring Te", "isotope": "17O", "quadrupole_coupling_size_MHz": 6.65, "highest_NQR_line_MHz": 1.8}, "O3": {"Vzz_1e21_V_per_m2": 10.1, "asymmetry": 0.48, "Vzz_axis": "towards a neighbouring Te", "isotope": "17O", "quadrupole_coupling_size_MHz": 6.25, "highest_NQR_line_MHz": 1.8}, "O4": {"Vzz_1e21_V_per_m2": 8.73, "asymmetry": 0.32, "Vzz_axis": "towards a neighbouring Te", "isotope": "17O", "quadrupole_coupling_size_MHz": 5.4, "highest_NQR_line_MHz": 1.59}, "O5": {"Vzz_1e21_V_per_m2": 8.42, "asymmetry": 0.48, "Vzz_axis": "towards a neighbouring Te", "isotope": "17O", "quadrupole_coupling_size_MHz": 5.21, "highest_NQR_line_MHz": 1.5}, "O6": {"Vzz_1e21_V_per_m2": 8.68, "asymmetry": 0.76, "Vzz_axis": "towards a neighbouring Te", "isotope": "17O", "quadrupole_coupling_size_MHz": 5.37, "highest_NQR_line_MHz": 1.48}}}, "structure": {"cell": {"a": 5.268, "b": 5.612, "c": 5.929, "alpha": 118.39, "beta": 91.36, "gamma": 112.64}, "sites": [["Cd", "1a", 0, 0, 0], ["Ni", "1a", 0.5722, 0.1037, 0.5757], ["Te", "1a", 0.2328, 0.4571, 0.6608], ["Te", "1a", 0.7145, 0.4746, 0.1948], ["O", "1a", 0.2225, 0.0902, 0.3931], ["O", "1a", 0.4296, 0.1011, 0.9095], ["O", "1a", 0.4712, 0.6315, 0.3813], ["O", "1a", 0.6136, 0.5568, 0.8341], ["O", "1a", 0.7909, 0.2498, 0.3393], ["O", "1a", 0.9647, 0.2389, 0.7982]], "relaxed_in": "r²SCAN+U (U = 2.4 eV on Ni)", "starting_structure": "a calculated one from the Alexandria database"}, "ground_state": {"method": "r²SCAN+U", "program": "our DFT code", "energy_above_hull_meV_per_atom": 96, "magnetic_order": "antiferromagnetic"}, "notes_on_the_results": {"notes": ["By Löwdin's projections, O1's p orbital along the axis of Vzz holds 1.50 electrons, and the two across it 1.81 each on average; O2's p orbital along the axis of Vzz holds 1.50 electrons, and the two across it 1.81 each on average; O3's p orbital along the axis of Vzz holds 1.50 electrons, and the two across it 1.79 each on average. These counts move charge from anions to cations, so they compare only between sites with like neighbours, and to about 0.03 electron. In our tests such counts followed large changes of a gradient, but not always those of about 10%.", "Where the asymmetry is near 1, Vzz's sign and axis say little."]}, "run_times": {"this_property": ["Our DFT code, r²SCAN+U single point with electric field gradients (20 atoms, 168 k-points, spin-polarised): 2.9 min on 16 vCPUs (Intel Xeon).", "Our DFT code, r²SCAN+U single point (20 atoms, 168 k-points, spin-polarised): 4.1 min on 16 vCPUs (Intel Xeon).", "Together these used 1.9 vCPU-hours."]}}